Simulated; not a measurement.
{"material": "amorphous Ga₃₀Si₁₁Te₅₉", "nominal_atomic_percent": {"Ga": 30.0, "Si": 11.0, "Te": 59.0}, "how_its_cells_were_made": "A learned potential (a NEP) cooled 6 melts of about 100 atoms (starting temperature 1200 K) at 0.7 K/ps, under 0.3 GPa, and another, PET-MAD, annealed them. VASP, in r²SCAN+rVV10 without spin, then relaxed each glass's atoms and volume at 0 K. The melts were cooled under a load, which was chosen to bring six trial glasses near their measured densities. So fast a quench leaves more disorder than a real glass has, and the composition may really crystallise or unmix.", "cell": "Number 5 of 6. One cell's values scatter about the glass's.", "atoms_in_the_cell": {"Ga": 30, "Si": 11, "Te": 59}, "structure": {"method": "A learned potential's quench, last relaxed in r²SCAN+rVV10 by our DFT code.", "cubic_cell_side_angstrom": 14.829, "positions_angstrom": {"Ga": [[1.91, 2.29, 3.67], [3.14, 9.42, 11.37], [10.36, 10.75, 14.67], [8.25, 14.56, 4.62], [14.64, 11.55, 13.3], [11.78, 14.54, 13.08], [8.21, 6.64, 9.1], [5.64, 0.11, 12.42], [1.76, 8.59, 4.69], [12.12, 5.64, 9.19], [5.7, 5.64, 1.88], [10.64, 1.12, 6.36], [13.09, 5.3, 13.3], [13.41, 2.85, 6.34], [10.32, 12.05, 7.45], [1.27, 0.4, 12.12], [5.8, 0.48, 1.62], [8.26, 3.49, 2.72], [7.77, 6.43, 5.12], [14.8, 0.03, 0.71], [4.41, 13.44, 3.81], [1.14, 5.05, 6.93], [13.94, 11.23, 6.02], [1.05, 11.57, 2.69], [14.68, 5.45, 1.59], [7.01, 0.13, 8.53], [9.64, 6.42, 0.35], [4.0, 2.89, 9.91], [13.65, 9.26, 2.08], [10.66, 3.68, 11.56]], "Si": [[4.68, 6.03, 11.51], [2.59, 12.08, 4.49], [3.05, 13.86, 9.45], [11.3, 5.56, 1.9], [1.8, 4.58, 2.84], [8.65, 12.16, 11.15], [3.73, 6.38, 9.42], [10.37, 4.25, 3.63], [7.32, 11.53, 2.37], [9.6, 8.65, 9.09], [7.41, 9.18, 2.05]], "Te": [[7.99, 9.79, 10.75], [12.75, 11.99, 8.21], [3.46, 4.66, 0.97], [3.68, 7.57, 13.3], [4.98, 13.46, 7.89], [12.69, 3.76, 0.66], [4.81, 4.52, 8.04], [8.48, 8.82, 14.54], [5.17, 8.16, 2.06], [0.63, 9.99, 11.36], [14.79, 8.87, 6.5], [9.29, 13.82, 9.31], [13.29, 11.55, 3.41], [13.34, 5.44, 6.73], [13.27, 3.91, 11.02], [9.74, 4.36, 9.12], [1.3, 5.79, 9.39], [3.53, 3.93, 12.25], [1.24, 2.47, 6.28], [10.88, 11.95, 12.32], [1.53, 11.98, 8.72], [12.27, 14.37, 0.76], [10.66, 6.16, 12.74], [12.36, 1.41, 8.22], [3.38, 13.47, 11.95], [7.25, 13.0, 13.06], [1.44, 12.62, 0.27], [9.65, 12.29, 1.81], [4.51, 1.25, 3.87], [12.07, 8.26, 9.53], [9.06, 8.07, 3.52], [6.75, 12.37, 4.78], [1.79, 1.3, 9.63], [3.98, 8.83, 8.97], [10.01, 5.35, 5.81], [1.44, 8.97, 2.07], [6.54, 7.33, 7.15], [6.4, 1.75, 10.5], [8.36, 0.88, 2.23], [11.85, 2.22, 4.16], [3.84, 10.09, 5.27], [6.28, 4.47, 4.17], [9.14, 9.87, 6.9], [10.59, 13.55, 5.26], [12.81, 9.73, 14.44], [12.99, 6.97, 3.21], [7.16, 6.16, 11.51], [7.65, 4.64, 0.34], [4.99, 10.04, 13.08], [1.04, 13.22, 6.21], [9.85, 1.46, 12.63], [13.95, 13.7, 11.7], [0.92, 1.97, 14.11], [5.06, 1.72, 14.37], [0.28, 6.64, 14.13], [0.33, 0.28, 3.28], [5.25, 12.65, 1.29], [7.97, 1.62, 6.48], [2.61, 6.03, 4.88]]}}, "density": {"method": "The volume that VASP's r²SCAN+rVV10 gave after the learned potential's quench.", "known_error": "It was about 4% under the measured density in 32 chalcogenide glasses and films.", "g_per_cm3": 5.06}, "thermal_conductivity": {"method": "Calculated by the harmonic theory of Allen and Feldman, in r²SCAN+rVV10 without spin, by our plane-wave PAW DFT code. That relaxed the cell's atoms again at its volume, to 0.003 eV/Å, and found its force constants by perturbation theory, at 420 eV and Γ. They were interpolated to 4×4×4 wavevectors, with the long-ranged forces of the Born charges. A mode's diffusivity sums its couplings to the others by the heat flux, and we gave that sum's delta function a Gaussian's standard deviation of 0.38 meV, which is four spacings of the lower half of the modes. The modes have Bose–Einstein statistics, and the structure is frozen at every temperature. Anharmonicity, the long free paths of sound waves, any electrons' heat and a film's interfaces are left out.", "known_error": "It usually reads low, and it failed its check on changes. For about 35 chalcogenide glasses and films at room temperature, it gave a median of about 0.75 of the measured value, and 0.6 to 1.15 for eight in ten. Most bulk selenides read about 0.7, as did Ge₂Sb₂Te₅, the best-measured film, while one laboratory's films and two Te-rich glasses mostly read high. It followed the changes among bulk Ge–Ga–Se glasses, but among like tellurides it did worse than assuming none. Other temperatures are unchecked, and many such glasses soften or crystallise below 600 K.", "at_300_k_w_per_m_k": 0.153, "along_x_y_and_z_at_300_k_w_per_m_k": [0.152, 0.16, 0.148], "by_temperature_w_per_m_k": {"100 K": 0.141, "150 K": 0.148, "200 K": 0.151, "250 K": 0.152, "300 K": 0.153, "400 K": 0.154, "500 K": 0.154, "600 K": 0.154}}, "dielectric_response": {"method": "Perturbation theory in r²SCAN+rVV10 by our DFT code, on one shifted k-point, with the ions' part from the harmonic modes at Γ. One soft mode can dominate that part in a cell.", "known_error": "These weren't checked against measurements, and defect levels in a quenched cell's gap can inflate them. In 99 chalcogenide cells the electronic constant was a median 6% above that of a method in VASP, and the static one 9%.", "electronic_dielectric_constant": 9.99, "static_dielectric_constant": 14.1, "mean_born_charges_e": {"Ga": 2.32, "Si": 1.52, "Te": -1.46}}, "run_times": ["r²SCAN+rVV10 relaxation, perturbation theory with a field and Allen–Feldman sums in our DFT code (100 atoms): 4,366 s on 16 vCPUs (AMD EPYC)."]}